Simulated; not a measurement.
{"formula": "SrGaMoO5", "space_group": "C2/c", "property": "relaxed structure and formation energy", "method": {"name": "r²SCAN+U (U = 2.7 eV on Mo)", "program": "dft", "known_error": "On oxides and halides with a U in our tests, it missed measured formation enthalpies by 0.03 eV per atom and volumes by 1% on average. Its competing phases and elements may have used any of our builds. Put on one zero, their energies agreed within 0.13 meV per atom in nine of ten, but about one magnetic run in fifty ended in another state."}, "notes": ["A learned potential took the relaxation's first steps, and DFT finished it. No distortion of lower symmetry was looked for, except any that an order of spins or orbitals brings, so the crystal may be unstable against one.", "The hull is built from a list of measured and predicted phases of these elements, in the same method. Most of those were relaxed by a learned potential and then loosely by DFT, which in a few left the potential's cell as it was.", "The energies of the metals with a U, and of O₂, F₂ and Cl₂, each have a shift that is fitted to measured formation enthalpies.", "A label such as O1 counts that element's sites, in the structure's order.", "Our list of phases has no other structure of this formula, so none was compared.", "Its gap is called direct or indirect in the zone of the magnetic cell, which is twice as large as the crystal's primitive cell and folds its bands.", "The gap in r²SCAN+U may be too narrow, but a U on Mo or W can also open a gap in a crystal that is really a metal.", "r²SCAN+U can choose the wrong magnetic order, or give one to a crystal that really has none.", "A U can give moments to a compound with one d electron that really has none, as it does the metal SrVO₃, and VO₂, whose ions really pair."], "caution": "Some of these results are doubtful; see the notes after them.", "structure": {"cell": {"a": 6.893, "b": 9.213, "c": 7.486, "beta": 114.72}, "sites": [["Sr", "4e", 0, 0.326, 0.25], ["Ga", "4e", 0, 0.6903, 0.25], ["Mo", "4a", 0, 0, 0], ["O", "4e", 0, 0.0563, 0.25], ["O", "8f", 0.0946, 0.2046, 0.5946], ["O", "8f", 0.2049, 0.4405, 0.9069]], "relaxed_in": "r²SCAN+U (U = 2.7 eV on Mo)", "before_relaxation": {"source": "a calculated one from the Alexandria database", "space_group": "C2/c", "cell": {"a": 7.02, "b": 9.338, "c": 7.613, "beta": 115.21}, "sites": [["Sr", "4e", 0, 0.325, 0.25], ["Ga", "4e", 0, 0.6903, 0.25], ["Mo", "4a", 0, 0, 0], ["O", "4e", 0, 0.059, 0.25], ["O", "8f", 0.0931, 0.2059, 0.5942], ["O", "8f", 0.204, 0.4427, 0.9028]]}}, "values": {"formation_energy_eV_per_atom": -2.444, "energy_above_hull_meV_per_atom": 66, "band_gap_eV": 1.11, "gap_is_direct": false, "least_direct_gap_eV": 1.28, "density_g_per_cm3": 5.13, "volume_Å3_per_atom": 13.49, "magnetic_order": "antiferromagnetic", "kind_of_order_is_decided_in_this_method": true, "net_moment_μB_per_formula_unit": 0.0, "dimensions_of_bonding": 3, "is_polar": false, "nearest_neighbours_Å": {"Ga–O": 1.83, "Mo–O": 1.93, "Sr–O": 2.48}, "neighbours": {"Sr": "7 O at 2.48 to 2.63 Å", "Ga": "4 O (2 at 1.83 and 2 at 1.85 Å) [GaO₄ tetrahedron, angles 99 to 116°]", "Mo": "6 O (2 at 1.93, 2 at 1.94 and 2 at 2.02 Å) [MoO₆ octahedron]", "O1": "2 Mo at 1.94 Å (149° apart) and 1 Sr at 2.48 Å", "O2": "1 Ga at 1.83 Å, 1 Mo at 2.02 Å (Ga–O–Mo 125°) and 2 Sr at 2.55 and 2.63 Å", "O3": "1 Ga at 1.85 Å, 1 Mo at 1.93 Å (Ga–O–Mo 145°) and 1 Sr at 2.57 Å"}, "shortest_distances_of_other_pairs_Å": {"Sr–Ga": 3.36, "Ga–Mo": 3.41, "Sr–Mo": 3.54, "Mo–Mo": 3.74}, "lowest_mixture_of_other_formulas": [{"formula": "SrMoO4", "space_group": "I4_1/a", "share_of_atoms": 0.5, "formation_energy_eV_per_atom": -2.678, "structure_is_from": "the Materials Project"}, {"formula": "SrGa2O4", "space_group": "P2_1/c", "share_of_atoms": 0.292, "formation_energy_eV_per_atom": -2.545, "structure_is_from": "the Materials Project"}, {"formula": "GaMoO3", "space_group": "C2/m", "share_of_atoms": 0.208, "formation_energy_eV_per_atom": -2.059, "structure_is_from": "our own calculations"}], "energy_above_that_mixture_meV_per_atom": 66}, "notes_on_the_results": {"notes": ["Through its 7 O, Sr shares edges with 2 Sr, 1 Ga and 4 Mo, and corners with 4 Ga. Through its 4 O, Ga shares an edge with 1 Sr, and corners with 4 Sr and 4 Mo. Through its 6 O, Mo shares edges with 4 Sr, and corners with 4 Ga and 2 Mo (Mo–O–Mo 149°).", "The formation energy is relative to fcc Sr (ferromagnetic in r²SCAN, unlike the real metal; the moments lower that metal by about 8 meV per Sr atom), α-Ga, Mo's fitted energy and O₂'s fitted energy.", "Occupations of the d shells' natural orbitals, out of 1 for each spin, with U = 2.7 eV on Mo: Mo, majority 0.95, 0.42, 0.38, 0.37, 0.32 and minority 0.37, 0.36, 0.29, 0.27, 0.21.", "The electrons with a U may settle in several states, and this is the lowest that a search found in this cell."]}, "run_times": {"relaxation_and_ground_state": ["The learned potential PET-MAD, first guess at the structure, which DFT may not use (16 atoms): 18 s on 4 vCPUs (AMD EPYC).", "r²SCAN+U single point, 5 runs: from 12 s (16 atoms, 100 k-points, light settings) to 21 s (32 atoms, 12 k-points, spin-polarised, light settings) on 4 vCPUs (AMD EPYC), summing to 87 s.", "r²SCAN+U single point, 17 runs (spin-polarised): from 9 s (16 atoms, 96 k-points, light settings) to 27 s (32 atoms, 90 k-points) on 16 vCPUs (AMD EPYC), summing to 4.7 min.", "r²SCAN+U search for the lowest filling of the orbitals, 2 runs (spin-polarised, light settings): 27 s (32 atoms, 8 k-points) and 2.7 min (16 atoms, 18 k-points) on 4 vCPUs (AMD EPYC).", "r²SCAN+U relaxation (16 atoms, 100 k-points, spin-polarised, 8 steps): 24 s on 16 vCPUs (AMD EPYC).", "r²SCAN+U single point with band energies, 3 runs (32 atoms, 90 k-points, spin-polarised): from 24 s (bands at 10 k-points) to 47 s (bands at 71 k-points) on 16 vCPUs (AMD EPYC), summing to 1.7 min.", "Together these used 2.1 vCPU-hours."]}}